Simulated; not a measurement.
{"formula": "Cs4SrSn3Se9", "space_group": "R3", "property": "second-order optical susceptibility", "method": {"name": "r²SCAN perturbation theory to third order, for the electrons at low frequency with the ions held, on the structure from r²SCAN+rVV10", "program": "The DFT code, with our own scripts for the figures over directions", "known_error": "In our tests on 17 crystals with gaps over 1.5 eV in r²SCAN, a main entry was typically 15% from the one measured with infrared light and at worst 3 times it, in NaNO₂, and small entries were far rougher."}, "notes": ["The response has local fields but no excitons, and keeps r²SCAN's own gap, which is about 2.1 eV on its k-mesh, though a mesh can miss the band edges.", "d is half of χ⁽²⁾, in Voigt's notation with x along a and z along c. Symmetry, and Kleinman's at low frequency, gives the entries that aren't listed, and all change sign in the inverted crystal.", "A powder's d is Kurtz and Perry's root mean square over orientations, which ignores phase matching. The largest d is a size, without its sign.", "Where a cation has a lone pair, as Pb, Bi and Sn can, r²SCAN can greatly overstate the polar distortion, as it did in PbTiO₃ and Sn₂P₂S₆.", "The values leave out spin–orbit coupling.", "The remaining notes are on the crystal's structure and ground state.", "The gap in r²SCAN+rVV10 is typically 20 to 30% too narrow, by our tests."], "values": {"powder_d_pm_per_V": 17.2, "largest_d_with_pump_and_harmonic_polarised_alike_pm_per_V": 28.7, "light_polarised_for_that_d": "along c", "d_pm_per_V": {"d33": -28.7, "d22": 15.3, "d31": 9.36, "d11": -6.16}, "refractive_indices_for_light_polarised": {"across c": 2.216, "along c": 2.216}, "miller_ratio_pm_per_V": 0.288}, "structure": {"cell": {"a": 14.534, "c": 9.732}, "sites": [["Cs", "3a", 0, 0, 0], ["Cs", "9b", 0.0043, 0.5614, 0.3191], ["Sr", "3a", 0, 0, 0.4622], ["Sn", "9b", 0.0149, 0.4426, 0.9172], ["Se", "9b", 0.0268, 0.4331, 0.6545], ["Se", "9b", 0.0312, 0.8372, 0.2918], ["Se", "9b", 0.1719, 0.0545, 0.6874]], "relaxed_in": "r²SCAN+rVV10", "starting_structure": "a measured one from the Crystallography Open Database"}, "ground_state": {"method": "r²SCAN+rVV10", "program": "dft", "energy_above_hull_meV_per_atom": 0, "magnetic_order": "none"}, "notes_on_the_results": {"notes": ["Miller's ratio is the powder's d over the cube of the mean linear susceptibility. The run bounds its own numerical error at 0.01 pm/V in an entry of d."]}, "run_times": {"this_property": ["r²SCAN DFPT Raman tensors and χ⁽²⁾ with their ground state (17 atoms, 3×3×3 k-mesh, further k-points of its own for the field's response): 6.8 min on 16 vCPUs (Intel Xeon)."]}}